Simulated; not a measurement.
{"reaction": "B(iPr)Cl2 → BCl2 + iPr", "what": "Loss of iPr from dichloro(isopropyl)borane as a radical, in the gas", "ligands": {"iPr": "isopropyl"}, "about": "Each species is calculated as one uncharged molecule in vacuum, in its lowest form found, whatever its form in a real solid, liquid or vapour. Molecules are chosen to fill series, and some have never been made.", "series": ["Loss of iPr from M(iPr)Cl2 as a radical, in the gas", "Loss of X from BCl2X as a radical, in the gas", "Loss of iPr from B(iPr)Z2 as a radical, in the gas"], "method": {"program": "The DFT code, in Gaussian basis sets, with all electrons and scalar relativity (X2C).", "structures": "Shapes, conformers and spins were searched with the learned potential OrbMol-v2. The lowest few of each spin were then relaxed in PBE0-D3(BJ), which also gave the harmonic vibrations. That used x2c-TZVPPall on C and H, and the energies' basis on other atoms.", "energies": "Single points on those structures, each with a search for lower electronic states, in x2c-TZVPPall (quadruple zeta from K on) with added diffuse functions, and with no counterpoise correction. Open shells are unrestricted, and so is a singlet where that lowers it. Each species has the spin that is lowest in ωB97M-V, which is the main method. ωB97M(2) is a double hybrid.", "CCSD(T)": "On restricted Hartree–Fock orbitals, in x2c-TZVPPall, plus MP2's change on going to x2c-QZVPPall with added diffuse functions. Hf to Hg instead have cc-pwCVTZ-PP and cc-pwCVQZ-PP, with core potentials. The valence is correlated, with any shells just under it, and the rest is frozen. It isn't extrapolated to a complete basis.", "thermal_terms": "An ideal gas at 1 bar, of rigid rotors with PBE0-D3(BJ)'s unscaled harmonic vibrations. The entropy of modes under about 100 cm⁻¹ is damped by Grimme's formula. Only one conformer counts, so entropies and free energies of floppy molecules are rough. All the methods share these terms, and the spin–orbit shift.", "charges_and_bond_orders": "Intrinsic charges and spin populations come from the DFT code's own form of intrinsic atomic orbitals, and bond orders are Wiberg–Mayer indices in similar orbitals.", "spin_orbit_coupling": "Only degenerate radicals' first-order lowering is counted, from their PBE0 orbitals, or for a free atom from the DFT code's built-in PBE atom."}, "check_against_measurements": "This reaction counts as unchecked, as the check had too few cases like it. On 36 measured main-group bond enthalpies (nearly all to H, halogens or alkyls, and none of them to Ga or In), ωB97M-V is off by a mean of 10 kJ/mol (3.1%), and passes the marks that were set beforehand.", "check_of_the_search": "Of 139 random reactions that were searched again, with 2.5 times the effort and other random starts, 0 of 263 species and 2 of 32 saddles came out over 4 kJ/mol lower. The largest fall in a barrier was 41 kJ/mol (13%). The reaction enthalpies moved by a mean of 0.1 kJ/mol (0.04%). That leaves out 1 whose repeat hadn't ended.", "products_less_reactants": {"enthalpy_at_298_K_kJ_per_mol": {"ωB97M-V": 420.6, "PBE0-D3(BJ)": 395.8, "r²SCAN-D4": 372.7, "ωB97M(2)": 421.9, "CCSD(T)": 414.2}, "agreement": "The 5 values agree on its sign. They span 49 kJ/mol, or 12% of ωB97M-V's.", "its_parts_kJ_per_mol": {"ωB97M-V electronic energy": 437.0, "spin–orbit shift": 0.0, "PBE0-D3(BJ) zero-point energy": -20.8, "heating to 298 K": 4.5}, "PBE0-D3(BJ)_entropy_at_298_K_J_per_mol_K": 185, "ωB97M-V_Gibbs_energy_at_1_bar_kJ_per_mol": {"298 K": 366, "500 K": 328, "700 K": 290}, "D3(BJ)_dispersion's_part_of_PBE0's_value_kJ_per_mol": 12.3}, "the_broken_bond_in_PBE0-D3(BJ)": {"ligand": "iPr", "distances_Å": {"B–C": 1.562}, "bond_order": 0.98, "relaxed_force_constant_N_per_m": 370, "ligand's_intrinsic_charge_e": -0.09, "ligand's_Bader_charge_e": -0.59, "electronic_energy_to_part_the_unrelaxed_fragments_kJ_per_mol": 457, "their_relaxation_afterwards_kJ_per_mol": {"the rest": -6, "the ligand": -39}}, "ceilings_on_the_rate": {"method": "A rough ceiling, as no path was searched: the equilibrium constant, times the rate at which the two products would rejoin if every collision of hard spheres 5 Å across did so, and at most kT/h. A barrier to rejoining, a change of spin or the need to line up makes the real rate lower, perhaps by powers of ten. It's the forward rate alone, in the high-pressure limit, so a small molecule at a reactor's pressure can be far slower, and a surface far faster. The rates aren't checked against measurements, and an error of 10 kJ/mol changes one 8-fold at 300 °C. The methods share their entropies, whose error can be tenfold too, and isn't in the spread.", "200 °C": {"log10_of_the_rate_per_s": {"ωB97M-V": -26.9, "PBE0-D3(BJ)": -24.1, "r²SCAN-D4": -21.6, "ωB97M(2)": -27.0, "CCSD(T)": -26.2}, "spread_across_methods_in_powers_of_ten": 5.4, "in_ωB97M-V": {"set_by": "the products' parting", "ΔH_kJ_per_mol": 420, "log10_of_the_prefactor_of_exp(−ΔH/RT)_per_s": 19.5}}, "300 °C": {"log10_of_the_rate_per_s": {"ωB97M-V": -18.8, "PBE0-D3(BJ)": -16.5, "r²SCAN-D4": -14.4, "ωB97M(2)": -18.9, "CCSD(T)": -18.2}, "spread_across_methods_in_powers_of_ten": 4.5, "in_ωB97M-V": {"set_by": "the products' parting", "ΔH_kJ_per_mol": 420, "log10_of_the_prefactor_of_exp(−ΔH/RT)_per_s": 19.4}}, "400 °C": {"log10_of_the_rate_per_s": {"ωB97M-V": -13.1, "PBE0-D3(BJ)": -11.2, "r²SCAN-D4": -9.4, "ωB97M(2)": -13.2, "CCSD(T)": -12.6}, "spread_across_methods_in_powers_of_ten": 3.8, "in_ωB97M-V": {"set_by": "the products' parting", "ΔH_kJ_per_mol": 419, "log10_of_the_prefactor_of_exp(−ΔH/RT)_per_s": 19.4}}}, "species": [{"species": "B(iPr)Cl2", "name": "dichloro(isopropyl)borane", "formula": "C3H7BCl2", "spin": "singlet", "starts_relaxed": {"by the learned potential": 24, "by DFT, until clearly higher": 2}, "in_PBE0-D3(BJ)": {"bonds_to_the_centre": [{"ligand": "iPr", "count": 1, "distances_Å": {"B–C": 1.562}, "bond_order": 0.98, "relaxed_force_constant_N_per_m": 370, "ligand's_intrinsic_charge_e": -0.09}, {"ligand": "Cl", "count": 2, "distances_Å": {"B–Cl": 1.753}, "bond_order": 1.21, "relaxed_force_constant_N_per_m": 333, "ligand's_intrinsic_charge_e": -0.07}], "angles_degrees": {"C–B–Cl": [120, 122], "Cl–B–Cl": [117]}, "centre's_charge_e": {"intrinsic": 0.23, "Bader": 2.01}, "dipole_moment_D": 1.52, "highest_filled_level_eV": -8.62, "orbital_gap_eV": 7.35, "zero_point_energy_kJ_per_mol": 263.8, "entropy_at_298_K_J_per_mol_K": 372, "strongest_harmonic_infrared_bands_[cm⁻¹,km/mol]": [[916, 238], [1004, 129], [1105, 60], [3043, 54], [3126, 40]], "atoms_Å": "B 0.000 0.000 0.000; C -0.166 -1.197 2.184; C -0.776 -1.113 0.774; C -0.775 -2.480 0.101; H 0.877 -1.520 2.138; H -0.203 -0.240 2.706; H -0.713 -1.930 2.782; H -1.810 -0.768 0.888; H 0.242 -2.864 -0.004; H -1.218 -2.444 -0.895; H -1.343 -3.198 0.696; Cl -0.449 1.685 0.179; Cl 1.390 -0.362 -1.001"}}, {"species": "BCl2", "name": "boron dichloride", "formula": "BCl2", "spin": "doublet", "⟨S²⟩_in_ωB97M-V": 0.752, "starts_relaxed": {"by the learned potential": 8, "by DFT, until clearly higher": 3}, "in_PBE0-D3(BJ)": {"bonds_to_the_centre": [{"ligand": "Cl", "count": 2, "distances_Å": {"B–Cl": 1.719}, "bond_order": 1.35, "relaxed_force_constant_N_per_m": 373, "ligand's_intrinsic_charge_e": -0.01}], "angles_degrees": {"Cl–B–Cl": [125]}, "centre's_charge_e": {"intrinsic": 0.02, "Bader": 1.42}, "centre's_intrinsic_spin_population": 0.88, "dipole_moment_D": 0.28, "highest_filled_level_eV": -6.45, "orbital_gap_eV": 4.4, "zero_point_energy_kJ_per_mol": 11.9, "entropy_at_298_K_J_per_mol_K": 270, "strongest_harmonic_infrared_bands_[cm⁻¹,km/mol]": [[282, 1], [703, 19], [1008, 388]], "atoms_Å": "B 0.000 0.000 0.000; Cl -1.614 -0.338 0.486; Cl 0.955 -0.980 -1.041"}}, {"species": "iPr", "name": "isopropyl radical", "formula": "C3H7", "smiles": "C[CH]C", "spin": "doublet", "⟨S²⟩_in_ωB97M-V": 0.754}], "run_times": ["search over shapes, conformers and spins, with the learned potential OrbMol-v2, 3 runs (3 to 13 atoms): 9 to 45 s each on 4 vCPUs (AMD EPYC, Intel Xeon).", "PBE0-D3(BJ) relaxations and vibrations, in the DFT code, 3 runs (3 to 13 atoms): 15 to 112 s each on 4 vCPUs (AMD EPYC, Intel Xeon).", "single points in four functionals, with PBE0's charges and bond orders, in the DFT code, 3 runs (3 to 13 atoms): 13 to 67 s each on 4 vCPUs (AMD EPYC).", "CCSD(T) in a triple-zeta basis, and MP2 in a quadruple-zeta one, in the DFT code (13 atoms): 65 s on 16 vCPUs (AMD EPYC).", "CCSD(T) in a triple-zeta basis, and MP2 in a quadruple-zeta one, in the DFT code (3 atoms): 8 s on 4 vCPUs (AMD EPYC).", "CCSD(T) in a triple-zeta basis, and MP2 in a quadruple-zeta one, in the DFT code (10 atoms): 24 s on 8 vCPUs (AMD EPYC).", "PBE0-D3(BJ) single points of the two unrelaxed fragments, in the DFT code (3 atoms): 4 s on 4 vCPUs (AMD EPYC)."]}